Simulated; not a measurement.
{"formula": "ZnV2O2F8", "space_group": "P-1", "property": "electronic permittivity and Born charges", "method": {"name": "HSE06 perturbation theory, with the ions held, on the structure from r²SCAN+rVV10", "program": "dft", "known_error": "In our tests of HSE06 on 19 crystals without moments, the electronic permittivity was typically 2% from the measured one, and at worst 35% too low."}, "notes": ["The indices and the reflectance, at normal incidence, hold well below the gap and above the vibrations, and the polarisability is by Clausius and Mossotti's relation. A single permittivity is a mean over directions, and the single index and the reflectance follow from the mean electronic permittivity. The principal indices are listed lowest first, and the birefringence is their spread.", "Tensors have x along a and y in the plane of a and b, and a Born tensor is that of the atom at its site's listed position, with a row for each direction of the field. An element's sites are numbered in the structure's order.", "The structure's stability wasn't tested in HSE06.", "The remaining notes are on the crystal's structure and ground state.", "In our tests on thirteen oxides of pentavalent V, the gap in r²SCAN was from 13% narrower than the measured one to 30% wider, and more often wider."], "caution": "The crystal's structure or ground state is in some doubt; see the notes after the results.", "structure": {"cell": {"a": 5.179, "b": 5.351, "c": 6.692, "alpha": 78.01, "beta": 80.04, "gamma": 74.88}, "sites": [["Zn", "1a", 0, 0, 0], ["V", "2i", 0.3657, 0.3536, 0.2285], ["O", "2i", 0.3658, 0.301, 0.4651], ["F", "2i", 0.1, 0.6567, 0.1935], ["F", "2i", 0.1221, 0.1752, 0.195], ["F", "2i", 0.3702, 0.9283, 0.8461], ["F", "2i", 0.3895, 0.4503, 0.8652]], "relaxed_in": "r²SCAN+rVV10", "starting_structure": "a guess, made by putting other elements into another crystal's structure, and relaxing or resizing it with learned potentials"}, "values": {"electronic_permittivity": 2.4, "refractive_index": 1.55, "principal_refractive_indices": [1.535, 1.552, 1.562], "birefringence": 0.027, "reflectance_below_the_gap": 0.046, "electronic_polarisability_Å3_per_formula_unit": 13.2, "electronic_permittivity_tensor": [[2.37, -0.03, -0.01], [-0.03, 2.4, -0.02], [-0.01, -0.02, 2.43]], "born_charges_e": [{"site": "Zn", "mean": 2.69, "tensor": [[2.81, -0.08, 0.45], [-0.31, 2.96, 0.14], [-0.12, 0, 2.31]]}, {"site": "V", "mean": 3.88, "tensor": [[3.98, -0.15, -0.4], [-0.04, 4.1, -0.19], [-0.09, -0.08, 3.57]]}, {"site": "O", "mean": -0.79, "tensor": [[-0.35, 0.02, -0.1], [0.02, -0.37, 0.04], [-0.2, 0.01, -1.65]]}, {"site": "F1", "mean": -1.14, "tensor": [[-0.98, 0.67, -0.19], [0.62, -1.77, 0.45], [-0.1, 0.37, -0.67]]}, {"site": "F2", "mean": -1.16, "tensor": [[-1.72, -0.73, -0.39], [-0.71, -1.14, -0.29], [-0.34, -0.27, -0.61]]}, {"site": "F3", "mean": -1.13, "tensor": [[-1.18, 0.61, 0.38], [0.67, -1.5, -0.42], [0.38, -0.31, -0.72]]}, {"site": "F4", "mean": -1.01, "tensor": [[-1.15, -0.37, 0.46], [-0.4, -0.8, 0.35], [0.42, 0.28, -1.09]]}]}, "ground_state": {"method": "r²SCAN+rVV10", "program": "dft", "energy_above_hull_meV_per_atom": 0, "magnetic_order": "none"}, "notes_on_the_results": {"notes": ["Light that passes straight through the layers has indices of 1.536 and 1.554, which differ by 0.018.", "The remaining notes are on the crystal's structure and ground state.", "The crystal's relaxation moved far from the starting structure."]}, "run_times": {"this_property": ["HSE06 single point (13 atoms, 18 k-points): 12 s on 16 vCPUs (Intel Xeon).", "HSE06 DFPT permittivity and Born charges with their ground state (13 atoms, 18 k-points, further k-points of its own for the field's response): 1.7 min on 16 vCPUs (Intel Xeon).", "Together these used 30 vCPU-minutes."]}}